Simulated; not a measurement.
{"formula": "HfTiFe4", "space_group": "F-43m", "property": "Bader charges", "method": {"name": "r²SCAN, with Bader's analysis of the density", "program": "our DFT code", "known_error": "In our tests on over 100 crystals, our DFT code's and VASP's mean charges of an element differed by 0.01 e in the median, and by about 0.3 e at most, in perchlorates, where our DFT code's match a calculation with all the electrons."}, "notes": ["A Bader charge is not an oxidation state: in a salt it's usually smaller, and in an alloy it also counts how the atoms share the space.", "Our own script averages the atoms' charges, and gives any maximum of the density on a bond between two like atoms of a non-metal or metalloid to those atoms.", "Electrons between the atoms, as in an electride, count as an atom's unless the density has a maximum there.", "The values leave out spin–orbit coupling.", "The remaining notes are on the crystal's structure and ground state.", "r²SCAN can give a metal moments that are too large, or that the real one lacks, and can choose the wrong order."], "caution": "The crystal's structure or ground state is in some doubt; see the notes after the results.", "structure": {"cell": {"a": 6.934}, "sites": [["Hf", "4a", 0, 0, 0], ["Ti", "4c", 0.25, 0.25, 0.25], ["Fe", "16e", 0.6248, 0.6248, 0.6248]], "relaxed_in": "r²SCAN", "starting_structure": "a calculated one from the Alexandria database"}, "values": {"mean_charges_e": {"Hf": 1.33, "Ti": 1.25, "Fe": -0.65}, "mean_basin_volumes_Å3": {"Hf": 14.3, "Ti": 11.1, "Fe": 14.5}}, "ground_state": {"method": "r²SCAN", "program": "our DFT code", "energy_above_hull_meV_per_atom": 0, "magnetic_order": "ferrimagnetic"}, "notes_on_the_results": {"notes": ["The remaining notes are on the crystal's structure and ground state.", "Learned potentials relaxed some other structures of this formula and put them higher, and DFT didn't calculate them, so one may still be lower."]}, "run_times": {"this_property": ["Our DFT code, r²SCAN single point with Bader charges (6 atoms, 1,024 k-points, spin-polarised): 46 s on 4 vCPUs (AMD EPYC)."]}}